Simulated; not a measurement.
{"formula": "Mg3CdTe4", "space_group": "P-43m", "property": "electronic permittivity and Born charges", "method": {"name": "HSE06 perturbation theory, with the ions held, on the structure from r²SCAN+rVV10", "program": "dft", "known_error": "In our tests of HSE06 on 19 crystals without moments, the electronic permittivity was typically 2% from the measured one, and at worst 35% too low."}, "notes": ["The indices and the reflectance, at normal incidence, hold well below the gap and above the vibrations, and the polarisability is by Clausius and Mossotti's relation.", "Tensors have x along a and y in the plane of a and b, and a Born tensor is that of the atom at its site's listed position, with a row for each direction of the field.", "The structure's stability wasn't tested in HSE06.", "The values leave out spin–orbit coupling.", "The remaining notes are on the crystal's structure and ground state.", "The gap in r²SCAN+rVV10 is typically 20 to 30% too narrow, by our tests.", "With spin–orbit coupling a gap in r²SCAN+rVV10 is usually too narrow, so it needn't be nearer the real one than the gap without."], "values": {"electronic_permittivity": 5.44, "refractive_index": 2.33, "principal_refractive_indices": [2.332, 2.332, 2.332], "birefringence": 0.0, "reflectance_below_the_gap": 0.16, "electronic_polarisability_Å3_per_formula_unit": 38.4, "electronic_permittivity_tensor": [[5.44, 0, 0], [0, 5.44, 0], [0, 0, 5.44]], "born_charges_e": [{"site": "Mg", "mean": 1.88, "tensor": [[1.75, 0, 0], [0, 1.95, 0], [0, 0, 1.95]]}, {"site": "Cd", "mean": 2.15}, {"site": "Te", "mean": -1.95, "tensor": [[-1.95, -0.06, -0.06], [-0.06, -1.95, -0.06], [-0.06, -0.06, -1.95]]}]}, "structure": {"cell": {"a": 6.458}, "sites": [["Mg", "3c", 0, 0.5, 0.5], ["Cd", "1a", 0, 0, 0], ["Te", "4e", 0.253, 0.253, 0.253]], "relaxed_in": "r²SCAN+rVV10", "starting_structure": "an ordered model of a disordered alloy, made by putting other elements into a structure from the Materials Project or the Crystallography Open Database and relaxing it with the learned potential PET-OMat"}, "ground_state": {"method": "r²SCAN+rVV10", "program": "dft", "energy_above_hull_meV_per_atom": 2, "magnetic_order": "none"}, "run_times": {"this_property": ["HSE06 single point (8 atoms, 3×3×3 k-mesh): 13 s on 16 vCPUs (AMD EPYC).", "HSE06 DFPT permittivity and Born charges with their ground state (8 atoms, 3×3×3 k-mesh, 4×4×4 k-mesh for the field's response in a reduced basis, 2×2×2 k-mesh for the exact exchange in that response): 5.7 min on 32 vCPUs (AMD EPYC).", "Together these used 3.1 vCPU-hours."]}}